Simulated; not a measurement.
{"formula": "MnRh4Ga3", "space_group": "R-3m", "property": "optical response and colour of a metal", "method": {"name": "r²SCAN", "program": "dft", "known_error": "In our tests on 21 metals, its reflectance near 633 nm missed the measured one by 4 percentage points in the median, but by 19 to 28 in copper, TiN and AuAl₂, and in an earlier test by 38 in VN."}, "notes": ["The spectrum is that of independent particles, without local fields or spin–orbit coupling. The free electrons' damping isn't calculated, but taken as 0.1 eV. The transitions between bands are smeared by 0.1 eV, and their lifetimes, which would smooth peaks and dips, are left out.", "A reflectance is a flat surface's at normal incidence, and the colour is that of its mirror reflection in daylight. They and ε are means over polarisations. The film is free-standing and has that mean ε, and the sunlight is AM1.5G. The sphere is far smaller than the wavelength, and a value for a range is a mean over photon energy.", "These are the figures of the magnetic order that is given, and can change much with that order. The plasma energy and colour can be far off if the moments are false.", "The lowest plasmon is taken as the first energy at which ε₁ rises through zero with an ε₂ under 2, or under 5 if that zero is sharp. The strongest peak of energy loss can lie far higher. Over 8 eV ε₁ often grazes zero, so the plasmon can be many eV wide, and another zero could have counted. Its energy hasn't been tested against measurement.", "The remaining notes are on the crystal's structure and ground state.", "r²SCAN can give a metal moments that are too large, or that the real one lacks, and can choose the wrong order."], "caution": "The crystal's structure or ground state is in some doubt; see the notes after the results.", "structure": {"cell": {"a": 4.256, "c": 20.811}, "sites": [["Mn", "3a", 0, 0, 0], ["Rh", "6c", 0, 0, 0.1275], ["Rh", "6c", 0, 0, 0.378], ["Ga", "3b", 0, 0, 0.5], ["Ga", "6c", 0, 0, 0.2535]], "relaxed_in": "r²SCAN", "starting_structure": "a guess, made by putting other elements into another crystal's structure, and relaxing or resizing it with learned potentials"}, "values": {"unscreened_plasma_energy_of_free_electrons_eV": 4.21, "least_unscreened_plasma_energy_over_polarisations_eV": 3.87, "polarisation_of_plasmon_and_onset": "across c", "lowest_plasmon_eV": 19.56, "interband_onset_eV": null, "reflectance_percent": {"450 nm": 47, "550 nm": 49, "633 nm": 48, "650 nm": 48}, "permittivity_at_633_nm": {"ε1": 6.2, "ε2": 18}, "interband_ε2": {"0.5 eV": 21, "0.75 eV": 25, "1 eV": 27, "1.25 eV": 23, "1.5 eV": 20, "2 eV": 18, "3 eV": 14, "5 eV": 6.5}, "colour_CIELAB": {"L*": 75, "a*": -1, "b*": 1, "C*": 1}, "sunlight_absorbed_by_an_opaque_piece_percent": 48, "daylight_through_a_10_nm_film_percent": 25, "width_of_hyperbolic_range_eV": 0.0, "absorption_of_a_small_sphere_in_water_um2_per_um3": {"400 to 700 nm": 14, "700 to 1350 nm": 5.9}, "mean_interband_ε2_from_800_to_2500_nm": 24}, "ground_state": {"method": "r²SCAN", "program": "dft", "energy_above_hull_meV_per_atom": 0, "magnetic_order": "ferromagnetic"}, "notes_on_the_results": {"notes": ["The free electrons' plasma energy is 4.21 eV (4.4 across c and 3.9 along c). The plasmon is given for light polarised across c, where the crystal conducts best. That polarisation's ε₁ first rises through zero at 0.84 eV, but with an ε₂ of 30 that is too damped to count as a plasmon. The lowest zero that is sharp, or has little loss, is the plasmon at 19.56 eV.", "Up to 8 eV, the mean ε₂ of the transitions between bands has local peaks of 27 at 0.9 eV and 8.7 at 5.9 eV. For light polarised across c, the ε₂ of the transitions between bands is already over 1 at 0.3 eV, the lowest energy that is looked at, so no onset is given. A clear window, in which it stays under 1 just above the plasmon, is looked for only where the plasmon lies under 5 eV.", "At 633 nm, depending on the polarisation, it reflects 47% across c and 51% along c, a contrast of 4 points.", "Between 0.5 and 5 eV, a small sphere of it in water absorbs with its most prominent peak at 4.83 eV, where its cross-section for each volume is 60 μm² per μm³ and ε is −0.26 + 6.9i for the polarisation that absorbs most. The sphere's plasmon needs ε₁ near −3.5 and a small ε₂.", "From 7.11 eV to 7.35 eV, ε₁ is negative for one polarisation and positive for another, and that is the widest of several such stretches. But to count as hyperbolic it has to be larger in size than ε₂ in both, and no such range is 0.05 eV wide. Within that stretch it comes nearest at 7.20 eV, where ε is 1.2 + 7.8i across c and −0.30 + 7.3i along c.", "The remaining notes are on the crystal's structure and ground state.", "Learned potentials relaxed some other structures of this formula and put them higher, and DFT didn't calculate them, so one may still be lower."]}, "run_times": {"this_property": ["r²SCAN single point with independent-particle optics (8 atoms, 864 k-points, 125 bands, k·p interpolation between the k-points, spin-polarised): 2.7 min on 4 vCPUs (AMD EPYC)."]}}